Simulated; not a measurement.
{"formula": "C6H18Cl2N2O2", "space_group": "P-1", "property": "Bader charges", "method": {"name": "r²SCAN+rVV10, with Bader's analysis of the density", "program": "our DFT code", "known_error": "In our tests on over 100 crystals, our DFT code's and VASP's mean charges of an element differed by 0.01 e in the median, and by about 0.3 e at most, in perchlorates, where our DFT code's match a calculation with all the electrons."}, "notes": ["Sites are numbered by element in the order of the structure's list, and are given only where an element's atoms differ by 0.05 e or more.", "A Bader charge is not an oxidation state: in a salt it's usually smaller, and in an alloy it also counts how the atoms share the space.", "Our own script averages the atoms' charges, and gives any maximum of the density on a bond between two like atoms of a non-metal or metalloid to those atoms.", "The remaining notes are on the crystal's structure and ground state.", "In a crystal of molecules, the gap in r²SCAN+rVV10 was typically 35 to 45% narrower than by G₀W₀ in our tests."], "structure": {"cell": {"a": 7.88, "b": 8.966, "c": 8.942, "alpha": 117.4, "beta": 105.63, "gamma": 98.33}, "sites": [["C", "2i", 0.1224, 0.2587, 0.1274], ["C", "2i", 0.1738, 0.4418, 0.2915], ["C", "2i", 0.1975, 0.0761, 0.8655], ["C", "2i", 0.2383, 0.3973, 0.9795], ["C", "2i", 0.2847, 0.5743, 0.1507], ["C", "2i", 0.3129, 0.0724, 0.7535], ["H", "2i", -0.0198, 0.217, 0.0316], ["H", "2i", 0.0494, 0.036, 0.7857], ["H", "2i", 0.099, 0.358, 0.8803], ["H", "2i", 0.0764, 0.4421, 0.3579], ["H", "2i", 0.1815, 0.3936, 0.6171], ["H", "2i", 0.1414, 0.1638, 0.1697], ["H", "2i", 0.186, 0.2062, 0.4769], ["H", "2i", 0.1223, 0.8268, 0.5338], ["H", "2i", 0.2227, 0.9907, 0.9199], ["H", "2i", 0.271, 0.674, 0.1149], ["H", "2i", 0.2823, 0.1511, 0.6927], ["H", "2i", 0.3149, 0.4796, 0.3897], ["H", "2i", 0.321, 0.8138, 0.6467], ["H", "2i", 0.3384, 0.4042, 0.9177], ["H", "2i", 0.3178, 0.8932, 0.508], ["H", "2i", 0.3849, 0.2897, 0.1111], ["H", "2i", 0.4286, 0.615, 0.2455], ["H", "2i", 0.461, 0.1182, 0.8344], ["O", "2i", 0.1115, 0.2673, 0.5421], ["O", "2i", 0.1618, 0.5695, 0.2402], ["N", "2i", 0.2467, 0.2576, 0.0265], ["N", "2i", 0.2656, 0.889, 0.6002], ["Cl", "2i", 0.3057, 0.0288, 0.3314], ["Cl", "2i", 0.3347, 0.6684, 0.7937]], "relaxed_in": "r²SCAN+rVV10", "starting_structure": "a measured one from the Crystallography Open Database"}, "values": {"mean_charges_e": {"C": 0.34, "H": 0.23, "O": -1.19, "N": -1.12, "Cl": -0.77}, "charges_of_unlike_sites_e": {"C1": 0.23, "C2": 0.5, "C3": 0.25, "C4": 0.25, "C5": 0.5, "C6": 0.29, "H1": 0.08, "H2": 0.1, "H3": 0.11, "H4": 0.08, "H5": 0.61, "H6": 0.1, "H7": 0.6, "H8": 0.53, "H9": 0.08, "H10": 0.09, "H11": 0.08, "H12": 0.03, "H13": 0.48, "H14": 0.06, "H15": 0.49, "H16": 0.48, "H17": 0.02, "H18": 0.1, "O1": -1.26, "O2": -1.12, "N1": -1.08, "N2": -1.15}, "mean_basin_volumes_Å3": {"C": 7.6, "H": 4.8, "O": 16.2, "N": 10.5, "Cl": 35.1}}, "ground_state": {"method": "r²SCAN+rVV10", "program": "our DFT code", "energy_above_hull_meV_per_atom": 132, "magnetic_order": "none"}, "notes_on_the_results": {"notes": ["The remaining notes are on the crystal's structure and ground state.", "Its volume ends 5% smaller than in the measured structure from which it began. The calculation leaves out thermal and zero-point expansion."]}, "run_times": {"this_property": ["Our DFT code, r²SCAN+rVV10 single point with Bader charges (60 atoms, 96 k-points): 50 s on 16 vCPUs (Intel Xeon)."]}}